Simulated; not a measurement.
{"formula": "K3CrRh2Se6", "space_group": "C2/m", "property": "magnetic ordering temperature, exchange couplings and magnons", "method": {"name": "r²SCAN fit to collinear orders' energies, with a classical Monte Carlo", "program": "The DFT code and UppASD 6.0.2", "known_error": "On insulators in our tests, it came within a quarter of the measured ordering temperature for 8 of 17, and was mostly too high."}, "notes": ["These values belong to the calculated collinear order, which may well not be the real one, and another order would have others.", "The couplings are from the energies of collinear orders, with the relaxed crystal held. 10 runs were made, in cells of up to 24 atoms. The k-meshes have 18 to 24 points.", "The model leaves out anisotropy, which can hold a collinear order against a small gain.", "The Curie–Weiss temperature is much rougher than an ordering temperature, and can have the wrong sign where couplings compete.", "A coupling's neighbours are the number of such pairs that an atom of its first site has, on average.", "With the same couplings, quantum spins S would have mean-field and Curie–Weiss temperatures (S + 1)/S times as large as these classical ones.", "For Cr, Mn, Fe and Ni, r²SCAN's couplings are about 1.2 to 2.2 times too strong (judging by Alaei et al., arXiv:2504.15764). Classical spins order too low, which partly hides that in the temperature.", "The remaining notes are on the crystal's structure and ground state.", "r²SCAN can choose the wrong magnetic order, or give one to a crystal that really has none."], "caution": "Some of these results are doubtful; see the notes after them.", "structure": {"cell": {"a": 6.642, "b": 11.507, "c": 7.579, "beta": 107}, "sites": [["K", "2a", 0, 0, 0], ["K", "4g", 0, 0.3339, 0], ["Cr", "2d", 0, 0.5, 0.5], ["Rh", "4h", 0, 0.1667, 0.5], ["Se", "4i", 0.2211, 0, 0.6748], ["Se", "8j", 0.2269, 0.3314, 0.6749]], "relaxed_in": "r²SCAN", "starting_structure": "a calculated one from the Alexandria database"}, "values": {"neel_temperature_K": null, "mean_field_temperature_K": null, "curie_weiss_temperature_K": -11, "model_keeps_the_order": false, "magnon_bandwidth_meV": null, "mean_spins_with_what_they_induce_μB": {"Cr": 3.0}, "chief_couplings": [{"pair": "Cr–Cr", "distance_Å": 6.64, "neighbours": 2, "spins": "opposed", "J_meV": -0.44}, {"pair": "Cr–Cr", "distance_Å": 6.64, "neighbours": 4, "spins": "half opposed", "J_meV": -0.43}, {"pair": "Cr–Cr", "distance_Å": 7.58, "neighbours": 2, "spins": "parallel", "J_meV": -0.02}, {"pair": "Cr–Cr", "distance_Å": 8.49, "neighbours": 2, "spins": "opposed", "J_meV": -0.14}, {"pair": "Cr–Cr", "distance_Å": 9.32, "neighbours": 4, "spins": "half opposed", "J_meV": 0.04}]}, "ground_state": {"method": "r²SCAN", "program": "dft", "energy_above_hull_meV_per_atom": 12, "magnetic_order": "antiferromagnetic"}, "notes_on_the_results": {"notes": ["They are fitted to E = −Σ J e·e over pairs of unit vectors, so a positive J favours parallel spins. There are 5 couplings, out to 9.3 Å, which take in those of longer bonds. They have as many terms as there are energies, so nothing tests the fit. One of the orders lies 0.08 meV per spin below the calculated order.", "All of one atom's couplings add up to: Cr +1.13 meV. In such a sum each counts as positive where it favours this order. In the model, parallel spins lie 1.9 meV per spin above this order, with the structure held.", "Cooled in UppASD, the model ends in a spiral or canted state, 0.28 meV per spin below this order. That gain is 33.1% of the cooled state's energy. In that state the Cr–Cr pairs at 6.64 Å that are parallel in this order have a mean cosine of −0.50, and the Cr–Cr pairs at 6.64 Å that are opposed in this order have a mean cosine of −0.50.", "In a classical Monte Carlo (UppASD) the cooled state orders at 3.7 K, against 6.5 K in mean field. Since that state isn't the collinear order that was calculated, neither of its temperatures is given as a value.", "The remaining notes are on the crystal's structure and ground state.", "Without a U, the gap in r²SCAN of a compound with moments on an open d shell can be several times too narrow."]}, "run_times": {"this_property": ["r²SCAN single point, 10 runs (24 atoms, spin-polarised): from 17 s to 26 s (both of those: 18 k-points) on 16 vCPUs (Intel Xeon), summing to 3.4 min.", "UppASD, classical Heisenberg Monte Carlo temperature scan with the model's ground state (2 spins and 14 couplings per cell, supercells of some thousands of spins): 24 s on 16 vCPUs (Intel Xeon).", "Together these used 61 vCPU-minutes."]}}